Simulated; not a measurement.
{"formula": "ZrGeTe4", "space_group": "Cmc2_1", "property": "refractive index and optical absorption", "method": {"name": "r²SCAN+rVV10 by independent particles, moved to HSE06's gap, without excitons, local fields, phonons or spin–orbit coupling", "program": "dft", "known_error": "In our tests on 54 crystals with direct gaps over 1.2 eV, it missed the refractive index measured below the gap by 3% on average, while Abbe numbers were about a quarter too high, and absorption near the edge was often only half the measured."}, "notes": ["Local fields would lower the index and the absorption most for light polarised perpendicular to its layers. In our tests on four layered semiconductors, that index less the one within the layers was 0.2 to 0.6 too high, so a large birefringence may be half the real one, and a small one many times too small or of the wrong sign. If p, d or f levels of Te form a band edge, spin–orbit coupling mixes them, which can brighten a weak or forbidden transition, though not one that parity forbids, and can shrink the spread between polarisations.", "Coordinates of k are in the reciprocal axes of the conventional cell."], "caution": "Some of these results are doubtful; see the notes after them.", "structure": {"cell": {"a": 4.007, "b": 16.194, "c": 11.078}, "sites": [["Zr", "4a", 0, 0.1529, 0], ["Ge", "4a", 0, 0.2716, 0.1911], ["Te", "4a", 0, 0.1208, 0.7264], ["Te", "4a", 0, 0.2217, 0.4233], ["Te", "4a", 0, 0.3994, 0.6859], ["Te", "4a", 0, 0.4815, 0.4698]], "relaxed_in": "r²SCAN+rVV10", "starting_structure": "a measured one from the Crystallography Open Database"}, "values": {"refractive_index_at_long_wavelengths": 3.67, "electronic_permittivity": 13.5, "refractive_index_at_589_nm": 4.16, "refractive_index_at_589_nm_by_polarisation": {"along a": 4.02, "along b": 3.75, "along c": 4.67}, "birefringence_at_long_wavelengths": 0.551, "birefringence_at_589_nm": 0.915, "abbe_number": null, "onset_of_direct_absorption_at_1_per_μm_eV": 1.11, "onset_above_band_gap_eV": 0.36, "onset_of_direct_absorption_at_10_per_μm_eV": 1.55, "direct_absorption_at_589_nm_per_μm": 20, "efficiency_of_an_ideal_solar_cell_0.5_μm_thick_by_direct_absorption_percent": 19.5}, "measured": ["The measured optical gap is about 0.5 eV, an indirect gap, at room temperature, from a Tauc plot, on bulk flakes, taken here to be of the form with space group Cmc2_1 (Yan et al., ACS Applied Materials & Interfaces, 2021).", "A measured optical gap includes the effect of vibrations, which usually narrow it, by as much as 1 eV in the widest gaps. The exciton's binding lowers it too, and only some calculations include that. It can lie above a calculated one where the gap is indirect or forbidden, or where it is read from a Tauc plot, which depends on the kind of transition that is assumed."], "ground_state": {"method": "r²SCAN+rVV10", "program": "dft", "energy_above_hull_meV_per_atom": 0, "magnetic_order": "none"}, "notes_on_the_results": {"notes": ["Every transition is moved up by 0.30 eV, which makes the least direct gap 0.86 eV, as in HSE06. The band gap in HSE06 is 0.75 eV, and without phonons nothing is absorbed between the two.", "The transition across r²SCAN+rVV10's least direct gap, at the zone-boundary point k = (0, 1, 0), is weak: its Kane energy 2|p|²/m is 0.02 eV, as a mean over polarisations (0.00 along a, 0.06 along b and 0.00 along c). The first transition at that point whose mean Kane energy is 1 eV or more lies 0.73 eV higher.", "Some polarisation reaches 1 per μm at 0.99 eV, and at 1.34 eV all of them do, a spread of 0.35 eV. By axis, it is first reached at 1.12 eV along a, 1.34 eV along b and 0.99 eV along c.", "Up to 8 eV, the mean ε₂, smoothed, has a peak of 17 at 3.2 eV.", "Light of 589 nm lies above the direct gap, so the index there is the real part of a complex one, which we haven't tested and which can change fast with the wavelength. The mean index rises by 0.0029 from 656 to 486 nm, for an Abbe number of 1097.2, which doesn't count, since the crystal absorbs at or near those wavelengths.", "Sunlight (AM1.5G) offers 57.9 mA/cm² above the band gap of 0.75 eV, of which a film 500 nm thick on a mirror, with no reflection at its front, absorbs 46.0 by direct transitions. With only the radiative loss of a perfect absorber with that gap, a film's efficiency would be 19.5%.", "Spin–orbit coupling, which is left out, narrows the least direct gap by 0.12 eV, and may move the onsets by as much.", "The onsets share the error of HSE06's gap. In our tests on 27 semiconductors to which it gave under 1 eV, HSE06 missed the measured gap by 0.2 eV on average.", "The remaining notes are on the crystal's structure and ground state.", "In r²SCAN+rVV10, a gap as narrow as this crystal's is often half the real one, or less."]}, "run_times": {"this_property": ["HSE06 single point with band energies (12 atoms, 81 k-points, bands at 4 k-points): 57 s on 32 vCPUs (AMD EPYC).", "r²SCAN+rVV10 single point with independent-particle optics, 2 runs (12 atoms, 120 k-points): 70 s (1 k-point for the optics, 30 empty bands) and 14 min (74 empty bands) on 4 vCPUs (AMD EPYC).", "Together these used 93 vCPU-minutes."]}}